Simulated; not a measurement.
{"series": "The residual resistivity of amorphous Ta–C–N with about 25 at.% N", "what_changes": "the share of C, in place of Ta", "about": "These values are gathered from the members' own records, and the series may have further members that aren't given here. A pair of members is compared in the methods that have both. The methods disagree on it if two put it in opposite orders, each by more than any stated margin, and it's otherwise too close to tell if one is within that margin. Signs are counted likewise. A percentage is null where the mean size is within the margin. Agreement between methods doesn't show that they're right.", "quantities": [{"quantity": "the residual resistivity, in µΩ·cm", "methods_and_checks": ["The Kubo–Greenwood formula on plane-wave DFT in VASP, with our own extrapolation from an added scattering rate η to none, in three glasses of about 140 atoms that a learned potential quenched, with their atoms at rest after relaxations by a learned potential and then PBEsol. The cells' scatter leaves a value unsure by several per cent or more, in all the methods alike, so close members' order is unsure. We haven't tested the size of the glass's cell, or the speed of its quench. This method missed its lab check on glasses. r²SCAN (or PBEsol, for one with moments) was off by a factor of 1.5 on average, where our limit for passing is 1.35, against the measured resistivities of 14 amorphous alloys of transition metals with Si, Al or N. It was too low for 12 of them, and sevenfold too low for the richest in Si. It also put two of Ti with Si in the wrong order, among three pairs that differ only in composition. All were of two elements, only one had N, and none had Cu, Ru, Rh, Ir, B, C, O or two transition metals."], "members": [{"member": "15.0 at.% C", "note": "A glass began to crystallise in its first quench, and was cooled again faster.", "r²SCAN": 229.0, "PBEsol": 215.0, "LDA": 213.0}, {"member": "30.0 at.% C", "note": "Above about 300 µΩ·cm, localisation and the functionals' too small gaps matter, so the true value may be far higher. Up to 19 of a cell's light atoms ended within 1.6 Å of another, and so are bonded to each other. A glass began to crystallise in its first quench, and was cooled again faster.", "r²SCAN": 307.0, "PBEsol": 287.0, "LDA": 286.0}], "agreement": {"margin": 10.0, "all methods": {"on_each_member's_sign": {"agree": 2, "disagree": 0}, "on_each_pair's_order": {"agree": 1, "disagree": 0}}, "PBEsol against r²SCAN": {"on_each_member's_sign": {"agree": 2, "disagree": 0}, "on_each_pair's_order": {"agree": 1, "disagree": 0}, "mean_difference": -17.0, "mean_absolute_difference_as_percent_of_the_mean_size": 6.3, "mean_absolute_difference_in_changes_between_members_as_percent_of_their_mean_size": 7.7}, "LDA against r²SCAN": {"on_each_member's_sign": {"agree": 2, "disagree": 0}, "on_each_pair's_order": {"agree": 1, "disagree": 0}, "mean_difference": -18.5, "mean_absolute_difference_as_percent_of_the_mean_size": 6.9, "mean_absolute_difference_in_changes_between_members_as_percent_of_their_mean_size": 6.4}}}]}